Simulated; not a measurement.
{"formula": "CsTa3O6(SeO3)2", "space_group": "P-3m1", "property": "an insulator's quasiparticle gap, as photoemission measures it", "method": {"name": "G₀W₀, starting from the crystal as relaxed in r²SCAN", "program": "dft", "settings": {"start": "PBE"}, "as_run": ["G₀W₀ from PBE, by the DFT code, on the structure that r²SCAN relaxed in the DFT code, with the screening's full dependence on frequency and without spin–orbit coupling or phonons."], "by_quantity": ["band gap, least direct gap: G₀W₀ from PBE"], "in_general": "One step of many-body perturbation theory corrects a starting functional's band edges for screened exchange and correlation. Excitons, phonons and spin–orbit coupling, which usually lower absorption edges, are left out. Started from r²SCAN it averaged 0.1 eV above 24 simple solids' measured gaps, and started from HSE06 0.3, scattering by 0.2. From r²SCAN, shallow filled d levels left gaps too narrow, by 1.4 eV in CuCl and 0.5 in ZnO, probably partly because our basis is incomplete. The DFT code calculates the quasiparticle levels. Our own scripts extrapolate them in plane waves and k-points, interpolate the corrections onto the crystal's denser bands, and for heavy atoms may estimate spin–orbit coupling from its effect in r²SCAN.", "caveats": ["One step of GW depends on its start. From PBE it usually leaves gaps too narrow, most with shallow filled d levels, or where it more than doubles PBE's gap."]}, "notes": ["G₀W₀ from PBE, by the DFT code, on the structure that r²SCAN relaxed in the DFT code, with the screening's full dependence on frequency and without spin–orbit coupling or phonons."], "values": {"band_gap_by_G₀W₀_from_PBE_in_eV": 4.52, "least_direct_gap_by_G₀W₀_from_PBE_in_eV": 4.53, "excess_of_the_least_direct_gap_over_the_band_gap_by_G₀W₀_from_PBE_in_eV": 0}, "structure": {"cell": {"a": 5.549, "c": 10.662}, "sites": [["Cs", "1a", 0, 0, 0], ["Ta", "1b", 0, 0, 0.5], ["Ta", "2d", "1/3", "2/3", 0.3016], ["Se", "2d", "1/3", "2/3", 0.7501], ["O", "6i", 0.1658, 0.8342, 0.3918], ["O", "6i", 0.4925, 0.5075, 0.8233]], "relaxed_in": "r²SCAN", "starting_structure": "a measured one from the Crystallography Open Database"}, "notes_on_the_results": {"notes": ["Band gap by G₀W₀: 4.52 eV, direct, at A. Other k-points, in another valley or along a flat band, lie so near an edge in energy that whether the gap is direct is too close to tell. Taken at face value, the valence band is 0.01 eV lower at Γ than at A, and the conduction band is about as high at Γ as at A. In r²SCAN the valence-band top is at Γ, where G₀W₀'s band is too near its own top to tell which is higher. In r²SCAN the conduction-band bottom is at Γ, where G₀W₀'s band is too near its own bottom to tell which is lower.", "In PBE, G₀W₀'s two edge states lie 2.74 eV apart. With bare exact exchange in place of PBE's exchange and correlation they would lie 13.2 eV apart, so screening takes back 8.7 eV. The quasiparticles' weights Z are 0.74 at the top and 0.80 at the bottom.", "Convergence: 18 k-points, with the screening and the empty bands cut off at 100 eV, give an unconverged 4.13 eV. Extrapolating the mesh, from 9 and 18 points, changes that by +0.03 eV. Extrapolating the basis, by runs with harder PAW files and cutoffs of up to 260 eV on a coarser mesh, and by a remainder that is fitted to higher cutoffs in small cells, changes it by +0.36 eV. The numerical error is about ±0.08 eV, mostly from the basis.", "Spin–orbit coupling narrows r²SCAN's gap by 0.08 eV."], "on_the_method": {"caveats": ["The numerical error is about ±0.08 eV, mostly from the basis."], "uncertainty_of_the_calculation": {"band gap": "0.08 eV"}}}, "run_times": {"this_calculation": ["G₀W₀@PBE quasiparticle energies with their ground state, 5 runs (18 atoms): from 98 s (4 k-points, 722 bands, 100 eV screening cutoff) to 11 min (4 k-points, 1,465 bands, 165 eV screening cutoff) on 4 vCPUs (Intel Xeon), summing to 32 min.", "G₀W₀@PBE quasiparticle energies with their ground state (18 atoms, 4 k-points, 2,804 bands, 260 eV screening cutoff): 8.4 min on 16 vCPUs (AMD EPYC).", "r²SCAN single point with band energies (18 atoms, 48 k-points, bands at 5 k-points): 13 s on 4 vCPUs (Intel Xeon).", "r²SCAN+SOC single point with band energies (18 atoms, 48 k-points, with a search for the band edges over many further k-points): 10 s on 16 vCPUs (AMD EPYC).", "Together these used 4.4 vCPU-hours."]}}